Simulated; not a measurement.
{"formula": "Ti3Ga2Al", "space_group": "C2/c", "property": "orbital make-up of the electronic states", "method": {"name": "r²SCAN, with Löwdin's projections of the states", "program": "our DFT code", "known_error": "In our tests on 61 crystals, our DFT code and VASP agreed within 0.05 eV on a centre and 1 point on a share nine times in ten, but another choice of orbitals often changes a share by 10 to 60% of itself, and typically moves a centre by 0.1 eV, or by 0.3 for an early metal's d and 0.7 for a metal's p."}, "notes": ["Our DFT code projects the states on free atoms' orbitals, made orthogonal by Löwdin's method, and our own script averages over energy, so counts and shares are approximate.", "A shell's centre is the mean energy of the middle 80% of its filled states, over all its element's atoms, and its marks are the means around their 10% and 90% points. Its count includes its share of the bonds, so a formally empty shell has one too.", "Energies are from the Fermi level, and states are counted down to −17 eV. A shell may have gaps between its marks, so its centre is a mean and needn't be a level. Weight in a distant band can pull a mark far out, and the centre too.", "Densities of states are of both spins, and are converged to about 5%, except beside narrow peaks and in dips. Those at the Fermi level are averaged over about 0.1 eV, so beside a steep edge they take in its tail.", "The rest of the states lies in shells that aren't named, such as most elements' outer s, or in no orbital, as between the atoms. Most metals' empty p shells aren't projected on, so their neighbours' counts and shares take in part of that weight."], "caution": "The crystal's structure or ground state is in some doubt; see the notes after the results.", "values": {"filled_shells": {"Ti 3d": {"electrons_per_atom": 3.0, "centre_eV": -1.4, "lower_mark_eV": -4.3, "upper_mark_eV": -0.3}, "Ga 4s": {"electrons_per_atom": 1.1, "centre_eV": -6.69, "lower_mark_eV": -9.1, "upper_mark_eV": -2.7}, "Ga 4p": {"electrons_per_atom": 2.4, "centre_eV": -3.0, "lower_mark_eV": -6.9, "upper_mark_eV": -0.8}, "Al 3p": {"electrons_per_atom": 2.3, "centre_eV": -2.87, "lower_mark_eV": -6.9, "upper_mark_eV": -0.7}}, "states_at_the_fermi_level_per_eV_per_atom": 0.42, "mean_states_per_eV_per_atom_in_ranges_from_the_fermi_level": {"−1.5 to 0 eV": 0.89, "−0.3 to 0 eV": 0.55, "0 to 0.3 eV": 0.38, "0 to 1.5 eV": 0.76}, "shares_at_the_fermi_level_percent": {"Ti 3d": 83, "Ga 4p": 9, "Al 3p": 3, "Ga 4s": 1, "the rest": 4}, "states_at_the_fermi_level_per_eV_per_atom_of_its_element": {"Ti 3d": 0.7, "Ga 4s": 0.009, "Ga 4p": 0.12, "Al 3p": 0.087}}, "structure": {"cell": {"a": 13.862, "b": 5.373, "c": 5.215, "beta": 102.37}, "sites": [["Ti", "4e", 0, 0.1269, 0.25], ["Ti", "8f", 0.1683, 0.3763, 0.5793], ["Ga", "8f", 0.1643, 0.1234, 0.0487], ["Al", "4e", 0, 0.6222, 0.25]], "relaxed_in": "r²SCAN", "starting_structure": "a calculated one from the Alexandria database"}, "ground_state": {"method": "r²SCAN", "program": "our DFT code", "energy_above_hull_meV_per_atom": 45, "magnetic_order": "none"}, "notes_on_the_results": {"notes": ["Within 1.5 eV of the Fermi level the density of states, per eV and atom and averaged over about 0.1 eV, is highest (1.18) at +1.35 eV. Within 1.5 eV of the Fermi level it is lowest (0.36) at +0.10 eV.", "The remaining notes are on the crystal's structure and ground state.", "Another structure of this formula, one built by analogy with a form of Ti₃VGa₂, in space group Cmmm, lies 39 meV per atom below the crystal."]}, "run_times": {"this_property": ["Our DFT code, r²SCAN single point with density of states (12 atoms, 7×7×7 k-mesh, 13×13×13 k-mesh for the density of states): 34 s on 16 vCPUs (AMD EPYC)."]}}